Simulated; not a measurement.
{"formula": "La3Y2Sn3", "space_group": "P6_3/mcm", "property": "magnetic moments under pressure", "method": {"name": "r²SCAN, from cells of slightly less and more volume with the shape and atoms relaxed, at 0 K", "program": "dft", "known_error": "In our tests of r²SCAN on three strongly magnetic metals, the net moment's fall with pressure was within 12% of the measured one in two of them, but three times too small in YFe₂, and in 29 crystals whose d ln m/d ln V was 1 or more, another meta-GGA found no magnetic order in half, and typically differed by a factor of two in the rest."}, "notes": ["The values leave out spin–orbit coupling.", "The remaining notes are on the crystal's structure and ground state.", "r²SCAN can give a metal moments that are too large, or that the real one lacks, and can choose the wrong order."], "values": {"log_moment_slope_with_log_volume": 0.92, "hydrostatic_bulk_modulus_GPa": 51.2}, "structure": {"cell": {"a": 9.367, "c": 6.776}, "sites": [["La", "6g", 0.2564, 0, 0.25], ["Y", "4d", "1/3", "2/3", 0], ["Sn", "6g", 0.6075, 0, 0.25]], "relaxed_in": "r²SCAN", "starting_structure": "a calculated one from the Alexandria database"}, "ground_state": {"method": "r²SCAN", "program": "dft", "energy_above_hull_meV_per_atom": 15, "magnetic_order": "ferromagnetic"}, "notes_on_the_results": {"notes": ["With 2% less and more volume (steps of 0.02 in ln V), and the shape and atoms relaxed, in the same magnetic order, the pressure changes by +1.06 and −0.99 GPa, which is a bulk modulus of 51.2 GPa. Each 1% of volume changes a by 0.29% and c by 0.41%.", "The integral of the spin density's size, which is 0.39 μB per atom, changes by −1.87% when squeezed and by +1.80% when stretched, so d ln m/d ln V is 0.92. The net moment changes by −0.037 and +0.036 μB per formula unit."]}, "run_times": {"this_property": ["r²SCAN relaxation in a fixed cell, 5 runs (16 atoms, 216 k-points, spin-polarised): from 34 s (2 steps) to 77 s (4 steps) on 16 vCPUs (AMD EPYC), summing to 4.7 min."]}}